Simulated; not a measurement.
{"formula": "MgPdSn", "space_group": "P-62m", "property": "optical response and colour of a metal", "method": {"name": "r²SCAN", "program": "dft", "known_error": "In our tests on 21 metals, its reflectance near 633 nm missed the measured one by 4 percentage points in the median, but by 19 to 28 in copper, TiN and AuAl₂, and in an earlier test by 38 in VN."}, "notes": ["The spectrum is that of independent particles, without local fields or spin–orbit coupling. The free electrons' damping isn't calculated, but taken as 0.1 eV. The transitions between bands are smeared by 0.1 eV, and their lifetimes, which would smooth peaks and dips, are left out.", "A reflectance is a flat surface's at normal incidence, and the colour is that of its mirror reflection in daylight. They and ε are means over polarisations. The film is free-standing and has that mean ε, and the sunlight is AM1.5G. The sphere is far smaller than the wavelength, and a value for a range is a mean over photon energy. The dip is the lowest clear local minimum from 390 to 750 nm, and its place is only rough.", "The lowest plasmon is taken as the first energy at which ε₁ rises through zero with an ε₂ under 2, or under 5 if that zero is sharp. The strongest peak of energy loss can lie far higher. Over 8 eV ε₁ often grazes zero, so the plasmon can be many eV wide, and another zero could have counted. Its energy hasn't been tested against measurement."], "structure": {"cell": {"a": 7.634, "c": 3.367}, "sites": [["Mg", "3f", 0.3814, 0, 0], ["Pd", "1a", 0, 0, 0], ["Pd", "2d", "1/3", "2/3", 0.5], ["Sn", "3g", 0.7137, 0, 0.5]], "relaxed_in": "r²SCAN", "starting_structure": "a calculated one from the Alexandria database"}, "values": {"unscreened_plasma_energy_of_free_electrons_eV": 5.06, "least_unscreened_plasma_energy_over_polarisations_eV": 4.69, "polarisation_of_plasmon_and_onset": "along c", "lowest_plasmon_eV": 13.66, "interband_onset_eV": null, "reflectance_percent": {"450 nm": 57, "550 nm": 58, "633 nm": 56, "650 nm": 54}, "permittivity_at_633_nm": {"ε1": -5.4, "ε2": 17}, "dip_in_reflectance": {"wavelength_nm": 670, "reflectance_percent": 54}, "interband_ε2": {"0.5 eV": 64, "0.75 eV": 50, "1 eV": 51, "1.25 eV": 23, "1.5 eV": 26, "2 eV": 16, "3 eV": 13, "5 eV": 6.3}, "plasmonic_quality_−ε1/ε2_at_633_nm": 0.33, "colour_CIELAB": {"L*": 81, "a*": -1, "b*": 1, "C*": 1}, "sunlight_absorbed_by_an_opaque_piece_percent": 35, "daylight_through_a_10_nm_film_percent": 27, "width_of_hyperbolic_range_eV": 0.0, "absorption_of_a_small_sphere_in_water_um2_per_um3": {"400 to 700 nm": 16, "700 to 1350 nm": 5.7}, "mean_interband_ε2_from_800_to_2500_nm": 42}, "ground_state": {"method": "r²SCAN", "program": "dft", "energy_above_hull_meV_per_atom": 31, "magnetic_order": "none"}, "notes_on_the_results": {"notes": ["The free electrons' plasma energy is 5.06 eV (4.7 across c and 5.7 along c). The plasmon is given for light polarised along c, where the crystal conducts best. That polarisation's ε₁ first rises through zero at 1.26 eV, but with an ε₂ of 33 that is too damped to count as a plasmon. The lowest zero that is sharp, or has little loss, is the plasmon at 13.66 eV.", "For light polarised along c, the ε₂ of the transitions between bands is already over 1 at 0.3 eV, the lowest energy that is looked at, so no onset is given. A clear window, in which it stays under 1 just above the plasmon, is looked for only where the plasmon lies under 5 eV.", "At 633 nm, by axis, ε is 4.4 + 15i across c and −25 + 21i along c. Depending on the polarisation, it reflects 44% across c and 79% along c, a contrast of 35 points.", "Between 0.5 and 5 eV, a small sphere of it in water absorbs with its most prominent peak at 1.72 eV, where its cross-section for each volume is 13 μm² per μm³ and ε is −2.8 + 10i for the polarisation that absorbs most. By 5 eV that cross-section has risen further, to 83. The sphere's plasmon needs ε₁ near −3.5 and a small ε₂.", "From 1.80 eV to 2.52 eV, ε₁ is negative for one polarisation and positive for another, and that is the widest of several such stretches. But to count as hyperbolic it has to be larger in size than ε₂ in both, and no such range is 0.05 eV wide. Within that stretch it comes nearest at 1.96 eV, where ε is 4.4 + 15i across c and −25 + 21i along c.", "The remaining notes are on the crystal's structure and ground state.", "The crystal lies 31 meV per atom above another structure of this formula, one from OQMD in space group F-43m."]}, "run_times": {"this_property": ["r²SCAN single point with independent-particle optics (9 atoms, 468 k-points, 129 bands, k·p interpolation between the k-points): 2.1 min on 4 vCPUs (Intel Xeon)."]}}